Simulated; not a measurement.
{"formula": "Ge", "space_group": "P4_2/mnm", "property": "effective masses", "method": {"name": "r²SCAN without spin–orbit coupling or phonons, as the bare bands' conductivity masses, averaged over each edge's carriers at 300 K", "program": "The DFT code and BoltzTraP2 26.3.1", "known_error": "In our tests against HSE06 with spin–orbit coupling, r²SCAN's mean masses were 8% off for the electrons of 12 semiconductors and 13% off for the holes of nine, which were mostly too light."}, "notes": ["A carrier's mass is the harmonic mean over directions.", "The distance to the next band is the least at one k-point, among the states within 0.1 eV of the edge.", "Spin–orbit coupling splits a degenerate valence top, and can make the holes' density-of-states mass lighter.", "The remaining notes are on the crystal's structure and ground state.", "The gap in r²SCAN is typically 20 to 30% too narrow, by our tests."], "caution": "The crystal's structure or ground state is in some doubt; see the notes after the results.", "values": {"electron_mass_mₑ": 0.2, "electron_masses_by_direction_mₑ": {"in the ab plane": 0.19, "along c": 0.22}, "electron_density_of_states_mass_mₑ": 0.46, "effective_density_of_conduction_states_at_300_K_per_cm3": 7.8e+18, "conduction_bottom_at": "A", "distance_to_the_next_conduction_band_eV": 0.0, "hole_mass_mₑ": 0.51, "hole_masses_by_direction_mₑ": {"in the ab plane": 0.59, "along c": 0.41}, "hole_density_of_states_mass_mₑ": 1.8, "effective_density_of_valence_states_at_300_K_per_cm3": 6e+19, "valence_top_at": "A", "distance_to_the_next_valence_band_eV": 0.0}, "measured": ["Measured on Ge (Fd-3m): electron mass 1.64 m_e (heavy electrons (larger of two masses)).", "Measured on Ge (Fd-3m): electron mass 0.08 m_e (smallest effective mass).", "Measured on Ge (Fd-3m): electron mass 0.082 m_e (light electrons (smaller of two masses)).", "Measured on Ge (Fd-3m): hole mass 0.28 m_e (298 K).", "Measured on Ge (Fd-3m): hole mass 0.3 m_e (density-of-states).", "Measured on Ge (diamond, Fd-3m): hole mass 0.34 m_e (300 K, density-of-states).", "Measured on Ge (Fd-3m): hole mass 0.34 m_e (298 K, density-of-states)."], "structure": {"cell": {"a": 5.581, "c": 10.009}, "sites": [["Ge", "4d", 0, 0.5, 0.25], ["Ge", "8j", 0.1562, 0.1562, 0.1237]], "relaxed_in": "r²SCAN", "starting_structure": "a calculated one from the Open Quantum Materials Database"}, "ground_state": {"method": "r²SCAN", "program": "dft", "energy_above_hull_meV_per_atom": 112, "magnetic_order": "none"}, "notes_on_the_results": {"notes": ["Two bands meet at the conduction bottom, to within 5 meV.", "Two bands meet at the valence top, to within 5 meV.", "The remaining notes are on the crystal's structure and ground state.", "Another structure of this formula, a measured one (COD 9011999) in space group Fd-3m, lies 111 meV per atom below the crystal."]}, "run_times": {"this_property": ["r²SCAN single point with band energies (12 atoms, 36 k-points, bands at 30 k-points): 18 s on 4 vCPUs (Intel Xeon).", "r²SCAN single point with band energies, 5 runs (12 atoms, 36 k-points): from 11 s (bands at 167 k-points) to 36 s (bands at 320 k-points) on 16 vCPUs (Intel Xeon), summing to 1.9 min.", "BoltzTraP2, band interpolation and Boltzmann transport (12 atoms, 8 bands, 664 irreducible k-points): 12 s on 4 vCPUs (AMD EPYC).", "Together these used 33 vCPU-minutes."]}}